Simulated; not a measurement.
{"formula": "Y2RuGe2", "space_group": "C2/m", "property": "plasma frequency and Fermi velocity", "method": {"name": "r²SCAN", "program": "The DFT code and BoltzTraP2 26.3.1", "known_error": "In our tests on 28 metals, its plasma frequencies missed the measured ones by 13% in the median and were mostly too high, most of all in the magnets Fe and FeSn, at 1.7 and 2.6 times the measured."}, "notes": ["BoltzTraP2 interpolated the bands from 850 irreducible k-points. The sums over the Fermi surface are at 300 K, without spin–orbit coupling. The plasma frequency is Drude's, unscreened. All electrons are taken to have one mean free path λ, which isn't calculated. Correlations that make electrons heavier are left out.", "These are the figures of the magnetic order that is given, and can change much with that order."], "caution": "The crystal's structure or ground state is in some doubt; see the notes after the results.", "structure": {"cell": {"a": 10.766, "b": 4.279, "c": 10.181, "beta": 118.37}, "sites": [["Y", "4i", 0.0005, 0, 0.1727], ["Y", "4i", 0.1841, 0, 0.6111], ["Ru", "4i", 0.2707, 0, 0.1278], ["Ge", "4i", 0.3532, 0, 0.9353], ["Ge", "4i", 0.4893, 0, 0.6247]], "relaxed_in": "r²SCAN", "starting_structure": "a calculated one from the Materials Project"}, "values": {"plasma_frequency_eV": 1.98, "rms_fermi_velocity_1e5_m_per_s": 2.52, "resistivity_times_mean_free_path_1e-16_ohm_m2": 35.1, "lowest_plasma_frequency_eV": 1.65, "highest_plasma_frequency_eV": 2.24, "resistivity_times_mean_free_path_along_best_axis_1e-16_ohm_m2": 27.0, "resistivity_times_mean_free_path_along_worst_axis_1e-16_ohm_m2": 49.0, "spin_polarisation_of_current_percent": 29}, "ground_state": {"method": "r²SCAN", "program": "dft", "energy_above_hull_meV_per_atom": 1, "magnetic_order": "ferromagnetic", "kind_of_order_is_decided_in_this_method": false}, "notes_on_the_results": {"notes": ["The plasma frequency is 2.24 eV along b, 1.99 at 15° from the normal to the bc plane and 1.65 at 15° from c, with a root mean square of 1.98.", "The resistivity times λ is 27.0 × 10⁻¹⁶ Ω m² along b, 35.8 at 11° from the normal to the bc plane and 49.0 at 11° from c, with a harmonic mean of 35.1.", "The mean plasma frequency is 1.59 eV for the majority spin and 1.18 eV for the minority spin, which add in squares. In these sums the two spins have 0.32 and 0.17 states per eV and atom, with root-mean-square velocities of 2.50 and 2.55 × 10⁵ m/s. With one relaxation time, the current's spin polarisation is 29%, in favour of the majority spin.", "The remaining notes are on the crystal's structure and ground state.", "The magnetic order is undecided, since the lowest states are too close to rank with confidence. DFT often gives a metal weak moments that the real one lacks, so this one's may not be real."]}, "run_times": {"this_property": ["r²SCAN single point with band energies, 5 runs (10 atoms, 480 k-points, spin-polarised): from 43 s (bands at 124 k-points) to 72 s (bands at 850 k-points) on 16 vCPUs (AMD EPYC), summing to 4.5 min.", "BoltzTraP2, band interpolation and Boltzmann transport, 3 runs (10 atoms, 11 bands): from 4 s (295 irreducible k-points) to 6 s (850 irreducible k-points) on 4 vCPUs (Intel Xeon), summing to 15 s.", "Together these used 73 vCPU-minutes."]}}